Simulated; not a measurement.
{"formula": "MgZn7Se8", "space_group": "F-43m", "property": "surface energy and band edges", "of": {"face": "(2 1 1)", "terminations": ["Zn4Se4, with MgZn3Se4 at 1.18 Å beneath it as cut", "MgZn3Se4, with Zn4Se4 at 1.18 Å beneath it as cut"]}, "method": {"name": "r²SCAN on a slab", "program": "dft"}, "notes": ["The cut breaks 9.4 Zn–Se (2.45 to 2.47 Å) and 0.6 Mg–Se (2.53 Å) bonds per nm², for the two new faces together.", "The slab's two sides differ, so its energy and stress are their means, and any pair of numbers is in the order of the terminations.", "The slab is bare and stoichiometric. A learned potential (PET-OMat) chose its cut.", "The remaining notes are on the crystal's structure and ground state.", "The gap in r²SCAN is typically 20 to 30% too narrow, by our tests."], "caution": "Some of these results are doubtful; see the notes after them.", "values": {"mean_surface_energy_J_per_m2": null, "ionisation_energy_eV": null, "electron_affinity_eV": null}, "structure": {"cell": {"a": 11.402}, "sites": [["Mg", "4a", 0, 0, 0], ["Zn", "4b", 0.5, 0.5, 0.5], ["Zn", "24g", 0, 0.25, 0.25], ["Se", "16e", 0.128, 0.128, 0.128], ["Se", "16e", 0.6251, 0.6251, 0.6251]], "relaxed_in": "r²SCAN", "starting_structure": "an ordered model of a disordered alloy, made by putting other elements into a structure from the Materials Project or the Crystallography Open Database and relaxing it with the learned potential PET-OMat", "slab": {"atoms": 128, "thickness_A": 18.6, "surface_cell": {"a": 8.06, "b": 19.75, "gamma": 90.0}}}, "ground_state": {"method": "r²SCAN", "program": "dft", "energy_above_hull_meV_per_atom": 9, "magnetic_order": "none"}, "notes_on_the_results": {"notes": ["As cut, the slab has an electric field inside, from a polar cut or from charge that passes between its sides, and it wasn't relaxed. Another termination of this face needn't have one. Such a field tilts a slab's levels, and makes its energy depend on its thickness. So its figures are unreliable, and none is given as a value."], "on_the_method": {"known_error": "None applies, since it gives no value."}}, "run_times": {"this_property": ["The learned potential PET-OMat, first guess at the structure, which DFT may not use (16 atoms): 13 s on 4 vCPUs (AMD EPYC).", "The learned potential PET-OMat, screening and relaxations of candidate slabs, 4 runs (at most 128 atoms): from 60 s (1 face) to 2.3 min (7 faces) on 16 vCPUs, summing to 5.7 min.", "r²SCAN single point, 16 runs: from 16 s (16 atoms, 66 k-points) to 13 min (128 atoms, 21 k-points, cell with vacuum) on 16 vCPUs (AMD EPYC), summing to 52 min.", "r²SCAN single point, 5 runs: from 19 s (16 atoms, 36 k-points) to 58 s (16 atoms, 90 k-points) on 4 vCPUs (AMD EPYC), summing to 2.6 min.", "r²SCAN relaxation in a fixed cell, 4 runs (4 k-points, cell with vacuum): from 15 s (32 atoms, 4 steps) to 48 s (80 atoms, 4 steps) on 16 vCPUs (AMD EPYC), summing to 1.9 min.", "r²SCAN single point with band energies, 2 runs (cell with vacuum): 41 s (48 atoms, 9 k-points, bands at 11 k-points) and 3.0 min (80 atoms, 6 k-points, bands at 14 k-points) on 16 vCPUs (AMD EPYC).", "r²SCAN single point with band energies (16 atoms, 3×3×3 k-mesh, bands at 1 k-point): 11 s on 4 vCPUs (AMD EPYC).", "HSE06 single point (16 atoms, 3×3×3 k-mesh): 15 s on 16 vCPUs (AMD EPYC).", "HSE06 single point, 2 runs (4 k-points, cell with vacuum): 6.5 min (32 atoms) and 42 min (48 atoms) on 16 vCPUs (AMD EPYC).", "Together these used 30 vCPU-hours.", "These runs were for 6 cuts of its faces together."]}}